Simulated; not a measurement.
{"formula": "Mg5Pd6In", "space_group": "Immm", "property": "optical response and colour of a metal", "method": {"name": "r²SCAN", "program": "dft", "known_error": "In our tests on 21 metals, its reflectance near 633 nm missed the measured one by 4 percentage points in the median, but by 19 to 28 in copper, TiN and AuAl₂, and in an earlier test by 38 in VN."}, "notes": ["The spectrum is that of independent particles, without local fields or spin–orbit coupling. The free electrons' damping isn't calculated, but taken as 0.1 eV. The transitions between bands are smeared by 0.1 eV, and their lifetimes, which would smooth peaks and dips, are left out.", "A reflectance is a flat surface's at normal incidence, and the colour is that of its mirror reflection in daylight. They and ε are means over polarisations. The film is free-standing and has that mean ε, and the sunlight is AM1.5G. The sphere is far smaller than the wavelength, and a value for a range is a mean over photon energy.", "The lowest plasmon is taken as the first energy at which ε₁ rises through zero with an ε₂ under 2, or under 5 if that zero is sharp. The strongest peak of energy loss can lie far higher. Over 8 eV ε₁ often grazes zero, so the plasmon can be many eV wide, and another zero could have counted. Its energy hasn't been tested against measurement."], "structure": {"cell": {"a": 4.506, "b": 6.31, "c": 13.513}, "sites": [["Mg", "2a", 0, 0, 0], ["Mg", "4i", 0, 0, 0.3332], ["Mg", "4j", 0.5, 0, 0.167], ["Pd", "4h", 0, 0.2543, 0.5], ["Pd", "8l", 0, 0.2481, 0.1681], ["In", "2d", 0.5, 0, 0.5]], "relaxed_in": "r²SCAN", "starting_structure": "a calculated one from the Alexandria database"}, "values": {"unscreened_plasma_energy_of_free_electrons_eV": 6.64, "least_unscreened_plasma_energy_over_polarisations_eV": 6.15, "polarisation_of_plasmon_and_onset": "along a", "lowest_plasmon_eV": 12.29, "interband_onset_eV": null, "reflectance_percent": {"450 nm": 47, "550 nm": 61, "633 nm": 71, "650 nm": 73}, "permittivity_at_633_nm": {"ε1": -9.0, "ε2": 6.5}, "interband_ε2": {"0.5 eV": 66, "0.75 eV": 20, "1 eV": 9.2, "1.25 eV": 5.5, "1.5 eV": 4.4, "2 eV": 6.0, "3 eV": 5.9, "5 eV": 4.6}, "plasmonic_quality_−ε1/ε2_at_633_nm": 1.4, "colour_CIELAB": {"L*": 83, "a*": 2, "b*": 14, "C*": 14}, "sunlight_absorbed_by_an_opaque_piece_percent": 24, "daylight_through_a_10_nm_film_percent": 48, "width_of_hyperbolic_range_eV": 0.0, "absorption_of_a_small_sphere_in_water_um2_per_um3": {"400 to 700 nm": 36, "700 to 1350 nm": 2.5}, "mean_interband_ε2_from_800_to_2500_nm": 15}, "ground_state": {"method": "r²SCAN", "program": "dft", "energy_above_hull_meV_per_atom": 0, "magnetic_order": "none"}, "notes_on_the_results": {"notes": ["The free electrons' plasma energy is 6.64 eV (7.1 along a, 6.1 along b and 6.7 along c). The plasmon is given for light polarised along a, where the crystal conducts best. That polarisation's ε₁ first rises through zero at 3.33 eV, but with an ε₂ of 7.0 that is too damped to count as a plasmon. The lowest zero that is sharp, or has little loss, is the plasmon at 12.29 eV.", "Up to 8 eV, the mean ε₂ of the transitions between bands has a local peak of 8.2 at 3.5 eV. For light polarised along a, the ε₂ of the transitions between bands is already over 1 at 0.3 eV, the lowest energy that is looked at, so no onset is given. A clear window, in which it stays under 1 just above the plasmon, is looked for only where the plasmon lies under 5 eV.", "Between 0.5 and 5 eV, a small sphere of it in water absorbs with its most prominent peak at 2.84 eV, where its cross-section for each volume is 49 μm² per μm³ and ε is −2.3 + 5.8i. By 5 eV that cross-section has risen further, to 99. The sphere's plasmon needs ε₁ near −3.5 and a small ε₂.", "From 3.28 eV to 3.41 eV, ε₁ is negative for one polarisation and positive for another. But to count as hyperbolic it has to be larger in size than ε₂ in both, and no such range is 0.05 eV wide. Within that stretch it comes nearest at 3.33 eV, where ε is 0.01 + 7.0i along a, −0.26 + 7.2i along b and 0.25 + 6.9i along c."]}, "run_times": {"this_property": ["r²SCAN single point with independent-particle optics (12 atoms, 320 k-points, 160-point k-mesh for the optics, 176 bands, k·p interpolation between the k-points): 3.5 min on 4 vCPUs (AMD EPYC)."]}}